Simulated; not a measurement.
{"formula": "Li5Au6Sn", "space_group": "Immm", "property": "optical response and colour of a metal", "method": {"name": "r²SCAN", "program": "dft", "known_error": "In our tests on 21 metals, its reflectance near 633 nm missed the measured one by 4 percentage points in the median, but by 19 to 28 in copper, TiN and AuAl₂, and in an earlier test by 38 in VN."}, "notes": ["The spectrum is that of independent particles, without local fields or spin–orbit coupling. The free electrons' damping isn't calculated, but taken as 0.1 eV. The transitions between bands are smeared by 0.1 eV, and their lifetimes, which would smooth peaks and dips, are left out.", "A reflectance is a flat surface's at normal incidence, and the colour is that of its mirror reflection in daylight. They and ε are means over polarisations. The film is free-standing and has that mean ε, and the sunlight is AM1.5G. The sphere is far smaller than the wavelength, and a value for a range is a mean over photon energy.", "r²SCAN puts the filled d bands of Au too high, so any transitions from them begin too low, in a true metal by some tenths of an eV.", "The lowest plasmon is taken as the first energy at which ε₁ rises through zero with an ε₂ under 2, or under 5 if that zero is sharp. The strongest peak of energy loss can lie far higher. Over 8 eV ε₁ often grazes zero, so the plasmon can be many eV wide, and another zero could have counted. Its energy hasn't been tested against measurement."], "structure": {"cell": {"a": 4.422, "b": 6.493, "c": 13.222}, "sites": [["Li", "2a", 0, 0, 0], ["Li", "4i", 0, 0, 0.3402], ["Li", "4j", 0.5, 0, 0.1724], ["Au", "4h", 0, 0.279, 0.5], ["Au", "8l", 0, 0.2332, 0.174], ["Sn", "2d", 0.5, 0, 0.5]], "relaxed_in": "r²SCAN", "starting_structure": "a calculated one from the Open Quantum Materials Database"}, "values": {"unscreened_plasma_energy_of_free_electrons_eV": 5.55, "least_unscreened_plasma_energy_over_polarisations_eV": 4.84, "polarisation_of_plasmon_and_onset": "along b", "lowest_plasmon_eV": 8.36, "interband_onset_eV": null, "reflectance_percent": {"450 nm": 73, "550 nm": 75, "633 nm": 76, "650 nm": 76}, "permittivity_at_633_nm": {"ε1": -20, "ε2": 20}, "interband_ε2": {"0.5 eV": 112, "0.75 eV": 60, "1 eV": 47, "1.25 eV": 46, "1.5 eV": 33, "2 eV": 19, "3 eV": 6.5, "5 eV": 3.6}, "plasmonic_quality_−ε1/ε2_at_633_nm": 1.0, "colour_CIELAB": {"L*": 89, "a*": 0, "b*": 2, "C*": 2}, "sunlight_absorbed_by_an_opaque_piece_percent": 25, "daylight_through_a_10_nm_film_percent": 22, "width_of_hyperbolic_range_eV": 0.0, "absorption_of_a_small_sphere_in_water_um2_per_um3": {"400 to 700 nm": 14, "700 to 1350 nm": 2.9}, "mean_interband_ε2_from_800_to_2500_nm": 56}, "ground_state": {"method": "r²SCAN", "program": "dft", "energy_above_hull_meV_per_atom": 5, "magnetic_order": "none"}, "notes_on_the_results": {"notes": ["The free electrons' plasma energy is 5.55 eV (5.7 along a, 6.0 along b and 4.8 along c). The plasmon is given for light polarised along b, where the crystal conducts best. With the transitions between bands, the lowest plasmon lies at 8.36 eV, where that polarisation's ε₁ rises through zero and ε₂, with the free electrons' part, is 2.0.", "Up to 8 eV, the mean ε₂ of the transitions between bands has a local peak of 111 at 0.4 eV. For light polarised along b, the ε₂ of the transitions between bands is already over 1 at 0.3 eV, the lowest energy that is looked at, so no onset is given. A clear window, in which it stays under 1 just above the plasmon, is looked for only where the plasmon lies under 5 eV.", "The absorption of a small sphere of it in water has no strong, clear peak between 0.5 and 5 eV, but rises to 119 μm² per μm³ by 5 eV. The sphere's plasmon needs ε₁ near −3.5 and a small ε₂.", "From 7.59 eV to 8 eV, the highest that is looked at, ε₁ is negative for one polarisation and positive for another. But to count as hyperbolic it has to be larger in size than ε₂ in both, and no such range is 0.05 eV wide. Within that stretch it comes nearest at 7.76 eV, where ε is 0.03 + 2.3i along a, −0.11 + 2.1i along b and 0.11 + 2.2i along c.", "The remaining notes are on the crystal's structure and ground state.", "The crystal's relaxation began in space group C2/m with 12 atoms in the primitive cell, and ended within 0.03 Å of the higher symmetry of space group Immm."]}, "run_times": {"this_property": ["r²SCAN single point with independent-particle optics (12 atoms, 320 k-points, 160-point k-mesh for the optics, 132 bands, k·p interpolation between the k-points): 39 s on 16 vCPUs (Intel Xeon)."]}}